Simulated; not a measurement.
{"formula": "Yb2Ge2O7", "space_group": "Fd-3m", "property": "surface energy and band edges", "of": {"face": "(1 1 1)", "terminations": ["3 O, with YbGe3 at 0.44 Å beneath it as cut", "3 O, with O at 0.27 Å beneath it as cut"]}, "method": {"name": "r²SCAN on a slab", "program": "dft"}, "notes": ["The cut breaks 9.6 Yb–O (2.13 to 2.43 Å) and 7.2 Ge–O (1.90 Å) bonds per nm², for the two new faces together.", "The slab's two sides differ, so its energy and stress are their means, and any pair of numbers is in the order of the terminations.", "The slab is bare and stoichiometric. A learned potential (PET-OMat) chose its cut.", "The values leave out spin–orbit coupling.", "The remaining notes are on the crystal's structure and ground state.", "r²SCAN binds trivalent Yb too weakly, by about 0.6 eV for each Yb atom beyond its usual error, and divalent YbCl₂ by 0.4, in our tests against measurement. It also puts Yb's filled 4f levels too high, which narrows the gap of a compound of divalent Yb or closes it.", "Beside the open 4f shell of trivalent Ce, Eu or Yb, the gap in r²SCAN usually opens at the 4f levels, and was 4 to 8 times too narrow in our tests on five oxides.", "With spin–orbit coupling a gap in r²SCAN is usually too narrow, so it needn't be nearer the real one than the gap without.", "r²SCAN can choose the wrong magnetic order, or give one to a crystal that really has none."], "caution": "Some of these results are doubtful; see the notes after them.", "structure": {"origin_choice": 2, "cell": {"a": 9.83}, "sites": [["Yb", "16c", 0, 0, 0], ["Ge", "16d", 0.5, 0.5, 0.5], ["O", "8a", 0.125, 0.125, 0.125], ["O", "48f", 0.4222, 0.125, 0.125]], "relaxed_in": "r²SCAN", "starting_structure": "a measured one from the Crystallography Open Database", "slab": {"atoms": 66, "thickness_A": 17.0, "surface_cell": {"a": 6.95, "b": 6.95, "gamma": 120.0}}}, "values": {"mean_surface_energy_J_per_m2": null, "ionisation_energy_eV": null, "electron_affinity_eV": null}, "ground_state": {"method": "r²SCAN", "program": "dft", "energy_above_hull_meV_per_atom": 0, "magnetic_order": "ferromagnetic", "kind_of_order_is_decided_in_this_method": false}, "notes_on_the_results": {"notes": ["As cut, the slab has an electric field inside, from a polar cut or from charge that passes between its sides, and it wasn't relaxed. Another termination of this face needn't have one. Such a field tilts a slab's levels, and makes its energy depend on its thickness. So its figures are unreliable, and none is given as a value.", "The remaining notes are on the crystal's structure and ground state.", "The magnetic order is undecided, since the lowest states are too close to rank with confidence.", "The gap depends on the order: in r²SCAN and on the same k-points, another state, with opposed spins and no net moment, has a gap that is 0.08 eV wider."], "on_the_method": {"known_error": "None applies, since it gives no value."}}, "run_times": {"this_property": ["The learned potential PET-OMat, first guess at the structure, which DFT may not use (22 atoms): 8 s on 4 vCPUs (Intel Xeon).", "The learned potential PET-OMat, screening and relaxations of candidate slabs, 5 runs: from 2.5 min (at most 96 atoms, 1 face) to 6.3 min (at most 96 atoms, 4 faces) on 16 vCPUs (AMD EPYC), summing to 20 min.", "r²SCAN single point, 18 runs (spin-polarised): from 36 s (66 atoms, 6 k-points, cell with vacuum) to 53 min (176 atoms, 10 k-points, cell with vacuum) on 16 vCPUs, summing to 2.8 h.", "r²SCAN single point, 4 runs (22 atoms, spin-polarised): from 82 s (150 k-points) to 3.0 min (180 k-points) on 4 vCPUs (Intel Xeon), summing to 7.4 min.", "r²SCAN single point, 6 runs (spin-polarised, cell with vacuum): from 15 min to 57 min (both of those: 176 atoms, 32 k-points) on 32 vCPUs, summing to 3.3 h.", "r²SCAN relaxation in a fixed cell, 6 runs (spin-polarised, cell with vacuum): from 2.1 min (66 atoms, 12 k-points, 7 steps) to 14 min (110 atoms, 18 k-points, 5 steps) on 16 vCPUs, summing to 47 min.", "r²SCAN relaxation in a fixed cell, 2 runs (18 k-points, spin-polarised, cell with vacuum): 21 min (132 atoms, 8 steps) and 36 min (176 atoms, 7 steps) on 32 vCPUs (Intel Xeon).", "r²SCAN single point with band energies, 2 runs (spin-polarised, cell with vacuum): 38 min (176 atoms, 32 k-points, bands at 15 k-points) and 48 min (132 atoms, 40 k-points, bands at 17 k-points) on 32 vCPUs (Intel Xeon).", "r²SCAN single point with band energies, 2 runs (22 atoms, bands at 1 k-point, spin-polarised): 13 s (3×3×3 k-mesh) and 21 s (5×5×5 k-mesh) on 4 vCPUs (Intel Xeon).", "r²SCAN single point with band energies (110 atoms, 15 k-points, bands at 14 k-points, spin-polarised, cell with vacuum): 4.5 min on 16 vCPUs (AMD EPYC).", "HSE06 single point (22 atoms, 3×3×3 k-mesh, spin-polarised): 50 s on 16 vCPUs (AMD EPYC).", "HSE06 single point with band energies (22 atoms, 3×3×3 k-mesh, bands at 1 k-point, spin-polarised): 1.9 min on 16 vCPUs (AMD EPYC).", "HSE06 single point, with its SCF unconverged, 4 runs (spin-polarised, cell with vacuum): from 22 min (66 atoms, 6 k-points) to 2.9 h (110 atoms, 9 k-points) on 32 vCPUs (Intel Xeon), summing to 6.3 h.", "Together these used 450 vCPU-hours.", "These runs were for 7 cuts of its faces together."]}}